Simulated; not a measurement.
{"formula": "FePd4Au3", "space_group": "P4/mmm", "property": "magnetocrystalline anisotropy and orbital moments", "method": {"name": "r²SCAN with spin–orbit coupling, in the projected form, by second variation, summed by tetrahedra", "program": "dft", "known_error": "On 20 ferromagnetic metals in our tests, given their measured structures and orders, it had the measured easy direction for 16 and the anisotropy constant within a factor of two for 10, but another order can reverse its sign. r²SCAN has no unique form for spins that can tilt. On 60 random magnets with small cells, in the DFT code but with smearing, older PAW data and coarser k-meshes, the spin–orbit part in its multicollinear form, which we trust less, differed from the projected form's by a median of 21%, and had the other sign for 6. In the projected form, second variation came within 10% of self-consistent runs for 56 of the 58 of those that had both."}, "notes": ["These values belong to the calculated collinear order, which may well not be the real one, and another order would have others.", "With so heavy an element, second variation can be a third off a self-consistent result.", "The anisotropy is for 0 K, and includes the dipolar energy. We haven't tested the orbital moments against measurements.", "An element's sites are numbered as they come in the structure.", "The remaining notes are on the crystal's structure and ground state.", "r²SCAN puts the magnetic metals Cr, Fe and Co too low in energy beside many of their compounds, so one that has been made can seem unstable, most of all where that element is among its competing phases.", "r²SCAN can give a metal moments that are too large, or that the real one lacks, and can choose the wrong order."], "caution": "The crystal's structure or ground state is in some doubt; see the notes after the results.", "structure": {"cell": {"a": 2.888, "c": 14.994}, "sites": [["Fe", "1a", 0, 0, 0], ["Pd", "2h", 0.5, 0.5, 0.1066], ["Pd", "2h", 0.5, 0.5, 0.3701], ["Au", "1b", 0, 0, 0.5], ["Au", "2g", 0, 0, 0.2409]], "relaxed_in": "r²SCAN", "starting_structure": "a calculated one from the Alexandria database"}, "values": {"anisotropy_constant_MJ_per_m3": -0.89, "anisotropy_energy_meV_per_magnetic_atom": -0.7, "easy_plane_at_right_angles_to": "c", "direction_is_clear_of_the_k_point_error": true, "field_that_turns_it_out_of_the_plane_T": 6.2, "spin_magnetisation_T": 0.36, "orbital_moments_μB": {"spins along c": {"Fe": 0.059, "Pd1": 0.03}, "spins along a": {"Fe": 0.051, "Pd1": 0.03}}}, "ground_state": {"method": "r²SCAN", "program": "dft", "energy_above_hull_meV_per_atom": 10, "magnetic_order": "ferromagnetic", "kind_of_order_is_decided_in_this_method": false}, "notes_on_the_results": {"notes": ["Spin–orbit coupling is added to the collinear state by second variation. In r²SCAN the spin moments within atomic spheres are Fe 3.43, Pd1 0.28 μB.", "The spins lie in the plane at right angles to c. Along c they cost 0.70 meV per magnetic atom more, so K = −0.89 MJ/m³, to within about 0.04 from the k-points and how they are summed.", "In meV per magnetic atom, the energy along a less that along c is made of −0.58 from spin–orbit coupling in second variation with smearing, +0.03 from removing the smearing and −0.15 from the dipolar fields between the atoms (without a sample's shape). Half the change in each element's spin–orbit energy is Fe −0.03, Pd −0.48, Au −0.08. That splits what two elements cause together equally between them, and would add up to the first part if second order were exact.", "Orbital moments are means over a site's atoms, projected on orthogonalised (Löwdin) atomic orbitals, in second variation, and positive where parallel to the atom's spin.", "As a magnet it has no easy axis, and so no magnetic hardness.", "The dipolar part is summed over the spin density of the run without spin–orbit coupling. It leaves out each atom's field on itself, taking an atom to be all the points that lie nearest to it.", "In its projected form, r²SCAN sees the spin density only along the direction that is being tested, so a tilt of the spins away from that direction has no exchange field.", "The finest k-mesh has 13,689 points. The directions' energies are summed on it by tetrahedra, which have no smearing but converge more slowly with the k-mesh. The density, the spin and orbital moments and the elements' shares have a Gaussian smearing of 0.1 eV. The PAW data and the cutoff, of 561 eV, are the defaults of the DFT code.", "The remaining notes are on the crystal's structure and ground state.", "The crystal lies 10 meV per atom above another structure of this formula, one built by analogy with a form of FePd₄Cu₃, in space group P4/mmm too but with its atoms arranged differently.", "The magnetic order is undecided, since the lowest states are too close to rank with confidence."]}, "run_times": {"this_property": ["r²SCAN single point (8 atoms, 507 k-points, spin-polarised): 55 s on 4 vCPUs (Intel Xeon).", "NumPy and SciPy, dipolar sum over the spin density: 8 s on 4 vCPUs (Intel Xeon).", "r²SCAN single point with force-theorem magnetic anisotropy, continued from the converged state, 2 runs (8 atoms, 507 k-points, spin-polarised): 8.7 min (4,056-point k-mesh for the non-self-consistent bands) and 16 min (13,689-point k-mesh for the non-self-consistent bands) on 4 vCPUs (Intel Xeon).", "Together these used 1.7 vCPU-hours."]}}